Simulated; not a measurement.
{"formula": "RbPuO3", "space_group": "Pm-3m", "property": "relaxed structure and formation energy", "method": {"name": "r²SCAN", "program": "dft", "known_error": "On compounds of Pa to Cm in our tests, with or without rVV10, it missed over 50 measured formation enthalpies by 0.07 to 0.08 eV per atom and 147 volumes by 2.2% on average."}, "notes": ["A learned potential took the relaxation's first steps, and DFT finished it. No distortion of lower symmetry was looked for, except any that an order of spins or orbitals brings, so the crystal may be unstable against one.", "The hull is built from a list of measured and predicted phases of these elements, in the same method. Most of those were relaxed by a learned potential and then loosely by DFT, which in a few left the potential's cell as it was.", "In our tests the cohesive energies of Th to Cm missed by up to 1 eV per atom.", "The density takes Pu's mass number as 244.", "The formation energy is relative to bcc Rb, distorted δ-Pu (not its usual form, antiferromagnetic in r²SCAN, unlike the real metal) and O₂ molecules.", "The relaxed crystal is itself among the listed phases, one from the Materials Project.", "A partly filled 5f shell has several states in r²SCAN, and a calculation can end in one that is up to 0.1 eV per atom above the lowest, with another gap and another ranking of the magnetic orders.", "The moments on plutonium are the spins alone, without the orbital moment, which opposes the spin and is usually as large or larger. The real moments on plutonium, and their order, may be quite different, or they may vanish.", "Plutonium has no stable isotope, so this crystal is radioactive.", "Its gap is called direct or indirect in the zone of the magnetic cell, which is twice as large as the crystal's primitive cell and folds its bands. r²SCAN puts the filled 5f levels of plutonium too high and the empty ones too low, so the real gap may be much wider than r²SCAN's, as it was by 1.5 to 2 eV in our tests of three dioxides.", "r²SCAN can choose the wrong magnetic order, or give one to a crystal that really has none."], "structure": {"cell": {"a": 4.288}, "sites": [["Rb", "1a", 0, 0, 0], ["Pu", "1b", 0.5, 0.5, 0.5], ["O", "3c", 0, 0.5, 0.5]], "relaxed_in": "r²SCAN", "before_relaxation": {"source": "a calculated one from the Materials Project", "space_group": "Pm-3m", "cell": {"a": 4.283}, "sites": [["Rb", "1a", 0, 0, 0], ["Pu", "1b", 0.5, 0.5, 0.5], ["O", "3c", 0, 0.5, 0.5]]}}, "values": {"formation_energy_eV_per_atom": -2.756, "energy_above_hull_meV_per_atom": 41, "cohesive_energy_eV_per_atom": 5.26, "band_gap_eV": 1.1, "gap_is_direct": false, "least_direct_gap_eV": 1.11, "density_g_per_cm3": 7.95, "volume_Å3_per_atom": 15.77, "magnetic_order": "antiferromagnetic", "kind_of_order_is_decided_in_this_method": true, "net_moment_μB_per_formula_unit": 0.0, "dimensions_of_bonding": 3, "is_polar": false, "nearest_neighbours_Å": {"Pu–O": 2.14, "Rb–O": 3.03}, "neighbours": {"Rb": "12 O at 3.03 Å [RbO₁₂ cuboctahedron]", "Pu": "6 O at 2.14 Å [PuO₆ octahedron]", "O": "2 Pu at 2.14 Å (180° apart) and 4 Rb at 3.03 Å"}, "shortest_distances_of_other_pairs_Å": {"Rb–Pu": 3.71}, "lowest_mixture_of_other_formulas": [{"formula": "Rb2PuO4", "space_group": "I4/mmm", "share_of_atoms": 0.7, "formation_energy_eV_per_atom": -2.46, "structure_is_from": "the Materials Project"}, {"formula": "PuO2", "space_group": "Fm-3m", "share_of_atoms": 0.3, "formation_energy_eV_per_atom": -3.581, "structure_is_from": "the Materials Project"}], "energy_above_that_mixture_meV_per_atom": 41}, "notes_on_the_results": {"notes": ["Through its 6 O, Pu shares corners with 6 Pu (Pu–O–Pu 180°). That count leaves out Rb.", "Another structure of this formula, one from OQMD in space group P4/mbm, lies 4 meV per atom below the crystal, which counts as a tie, and its volume is about 3% larger.", "Its bands and formation energy have no values with spin–orbit coupling, since the further runs for that didn't find the crystal's gap again, even without the coupling. In r²SCAN their gaps are 0.42 eV with it and none without it, on their own k-mesh."]}, "run_times": {"relaxation_and_ground_state": ["r²SCAN single point, 20 runs: from 5 s (5 atoms, 108 k-points, spin-polarised) to 63 s (10 atoms, 8×8×8 k-mesh, spin-polarised) on 4 vCPUs (Intel Xeon), summing to 7.9 min.", "r²SCAN single point, 9 runs (10 atoms, spin-polarised): from 6 s (216 k-points, light settings) to 86 s (8×8×8 k-mesh) on 16 vCPUs, summing to 3.7 min.", "r²SCAN relaxation (5 atoms, 500 k-points, spin-polarised, 4 steps): 30 s on 4 vCPUs (Intel Xeon).", "r²SCAN relaxation, 3 runs (spin-polarised): from 27 s (10 atoms, 8×8×8 k-mesh, 4 steps) to 41 s (5 atoms, 500 k-points, 6 steps) on 16 vCPUs, summing to 96 s.", "r²SCAN single point with band energies, 4 runs (10 atoms, spin-polarised): from 24 s (4×4×4 k-mesh, bands at 8 k-points) to 53 s (8×8×8 k-mesh, bands at 32 k-points) on 4 vCPUs (Intel Xeon), summing to 2.9 min.", "r²SCAN single point with band energies, 3 runs (10 atoms, 8×8×8 k-mesh, spin-polarised): from 35 s (bands at 32 k-points) to 77 s (bands at 13 k-points) on 16 vCPUs, summing to 2.8 min.", "r²SCAN+SOC single point with band energies (10 atoms, 4×4×4 k-mesh, bands at 8 k-points): 87 s on 4 vCPUs (Intel Xeon).", "r²SCAN+SOC single point with band energies (10 atoms, 4×4×4 k-mesh, with a search for the band edges over many further k-points): 96 s on 16 vCPUs (Intel Xeon).", "Together these used 3.4 vCPU-hours."]}}